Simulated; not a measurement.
{"formula": "CaMg6NiO8", "space_group": "P4/mmm", "property": "refractive index and optical absorption", "method": {"name": "r²SCAN+U by independent particles, moved to HSE06's gap, without excitons, local fields, phonons or spin–orbit coupling", "program": "dft", "known_error": "We have no test on magnets, and in our tests on 54 other crystals with direct gaps over 1.2 eV, it missed the refractive index measured below the gap by 3% on average."}, "notes": ["In a magnet one shift for all transitions is crude, and those within an ion's own shell, which colour many such crystals, are missing.", "The onsets share the error of HSE06's gap. In our tests on 44 magnetic insulators of 3d metals, HSE06 missed the measured gap, mostly an edge of absorption, by 0.7 eV on average, and was usually too wide.", "The remaining notes are on the crystal's structure and ground state.", "In our tests on oxides of divalent Mn or Ni, the gap in r²SCAN with a U was mostly too narrow, by up to 1.8 eV.", "r²SCAN+U can choose the wrong magnetic order, or give one to a crystal that really has none."], "values": {"refractive_index_at_long_wavelengths": 1.77, "electronic_permittivity": 3.14, "refractive_index_at_589_nm": 1.79, "refractive_index_at_589_nm_by_polarisation": {"across c": 1.8, "along c": 1.77}, "birefringence_at_long_wavelengths": 0.024, "birefringence_at_589_nm": 0.028, "abbe_number": 48, "onset_of_direct_absorption_at_1_per_μm_eV": 5.23, "onset_above_band_gap_eV": 0.18, "onset_of_direct_absorption_at_10_per_μm_eV": 5.24, "direct_absorption_at_589_nm_per_μm": 0, "efficiency_of_an_ideal_solar_cell_0.5_μm_thick_by_direct_absorption_percent": 0.0}, "structure": {"cell": {"a": 4.32, "c": 8.532}, "sites": [["Ca", "1a", 0, 0, 0], ["Mg", "1c", 0.5, 0.5, 0], ["Mg", "1d", 0.5, 0.5, 0.5], ["Mg", "4i", 0, 0.5, 0.2575], ["Ni", "1b", 0, 0, 0.5], ["O", "2e", 0, 0.5, 0.5], ["O", "2f", 0, 0.5, 0], ["O", "2g", 0, 0, 0.2642], ["O", "2h", 0.5, 0.5, 0.2513]], "relaxed_in": "r²SCAN+U (U = 2.4 eV on Ni)", "starting_structure": "a calculated one from the Materials Project"}, "ground_state": {"method": "r²SCAN+U", "program": "dft", "energy_above_hull_meV_per_atom": 79, "magnetic_order": "antiferromagnetic"}, "notes_on_the_results": {"notes": ["Every transition is moved up by 1.25 eV, which makes the least direct gap 5.23 eV, as in HSE06. The band gap in HSE06 is 5.05 eV, and without phonons nothing is absorbed between the two. The calculated cell, of 32 atoms, is nearly 16 copies of a smaller one, whose bands it folds together, so the least direct gap here may be an indirect gap of that smaller cell.", "The transition across r²SCAN+U's least direct gap is forbidden or nearly so: its Kane energy 2|p|²/m is under 0.01 eV. The first transition at that point whose mean Kane energy is 1 eV or more lies 1.72 eV higher. But absorption is strong just above that gap, so the transition across the least direct gap doesn't describe the edge.", "Some polarisation reaches 1 per μm at 5.23 eV, and at 5.61 eV all of them do, a spread of 0.38 eV. By axis, it is first reached at 5.23 eV across c and 5.61 eV along c.", "Up to 12 eV, the mean ε₂, smoothed by 0.1 eV, has peaks of 0.75 at 5.3 eV, 1.2 at 5.8 eV and 4.0 at 10.7 eV."]}, "run_times": {"this_property": ["HSE06 single point with band energies (32 atoms, 3×3×3 k-mesh, bands at 4 k-points, spin-polarised): 61 s on 16 vCPUs (AMD EPYC).", "r²SCAN+U single point with independent-particle optics (32 atoms, 147 k-points, 234 bands, k·p interpolation between the k-points, spin-polarised): 68 s on 16 vCPUs (AMD EPYC).", "r²SCAN+U single point with independent-particle optics (32 atoms, 147 k-points, 1 k-point for the optics, 69 empty bands, spin-polarised): 47 s on 16 vCPUs (AMD EPYC).", "Together these used 47 vCPU-minutes."]}}